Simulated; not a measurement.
{"material": "amorphous Al₅₄Si₄₆ oxide", "family": "silicate glasses and oxynitrides", "design": {"base": "Al", "second": "Si", "second_percent": 46, "third": null, "third_percent": 0, "fourth": null, "fourth_percent": 0, "nitrogen": 0}, "nominal_atomic_percent": {"Al": 19.78, "O": 63.37, "Si": 16.85}, "method": "One cell of this glass, which learned potentials quenched from the melt and DFT then relaxed. One cell's values scatter about the glass's. Springs kept the hot anions from pairing. So fast a quench leaves more disorder than a real glass has, and the composition may really crystallise or unmix. VASP then calculated the cells in r²SCAN+rVV10 at one k-point, without spin. A learned potential proposes how the ions follow a strain or a field, and directions in which it slides are pinned. That can leave one cell's modulus a fifth too high. The moduli are Voigt's averages, an upper bound. Neighbours are counted within 1.32 times the cation's usual distance to its three nearest anions, and their means are over the cations. The mean bond length averages each kind of bond's median. The formation energy is from the elements' crystals and molecules, with no correction. The electrons' responses are plain r²SCAN's. The spectrum is of independent electrons on a finer mesh, with the empty bands raised by HSE06's shift. Tauc's line is fitted where α is 30,000 to 200,000 per cm, and no gap is given where it ends well below the cells' lowest transitions. The index is at 633 nm, from ε∞ in a finite field, with that spectrum's dispersion.", "check_against_measurements": {"summary": "Against measurements on dense films and bulk glasses of oxides and oxynitrides, this method's mean error, and its root-mean-square error in a change, were: density 1% low and 5% (45 cases); Young's modulus 18% low and 21% (29 cases); index 1% high and 3% (34 cases); dielectric constant κ 3% low and 37% (76 cases); Tauc gap 13% low and 23% (31 cases, and 1 with no value). Over amorphous materials of all sorts, they were 1% high and 2% for 50 bond lengths, and 1% high and 13% for 53 coordination numbers. No formation energy or thermal conductivity was compared.", "properties": {"density": {"bar": "met", "least_change_taken_as_resolved": "12%"}, "Young's modulus": {"bar": "missed, with an error in a change of 21% (23% among films), against a bar of 11% and 64% for predicting no change", "least_change_taken_as_resolved": "26%"}, "refractive index": {"bar": "missed, with an error in a change of 4.1% among films, against a bar of 3.5% and 19% for predicting no change", "least_change_taken_as_resolved": "7%"}, "dielectric constant κ": {"bar": "missed, with an error in a change of 37% (45% among films), against a bar of 15% and 90% for predicting no change", "least_change_taken_as_resolved": "45%"}, "Tauc gap": {"bar": "missed, with an error in a change of 23%, against a bar of 9% and 39% for predicting no change", "least_change_taken_as_resolved": "26%"}, "mean bond length": {"bar": "missed, with an error in a change of 2.7% among films, against a bar of 2% and 22% for predicting no change", "least_change_taken_as_resolved": "4%"}, "mean coordination number": {"bar": "missed, with an error in a change of 13% (15% among films), against a bar of 10% and 69% for predicting no change", "least_change_taken_as_resolved": "17%"}}}, "atoms_in_the_cell": {"Al": 20, "O": 64, "Si": 17}, "density_g_per_cm3": 2.733, "youngs_modulus_gpa": 88.729, "mean_coordination": 4.243, "mean_bond_length_angstrom": 1.725, "formation_energy_ev_per_atom": -3.039, "static_dielectric_constant": 6.733, "refractive_index": 1.584, "tauc_gap_ev": 6.463, "bulk_modulus_gpa": 68.474, "shear_modulus_gpa": 34.551, "electronic_dielectric_constant": 2.478, "hse06_gap_between_levels_at_gamma_ev": 5.606, "failures": [], "structure_from_the_learned_potential": {"cubic_cell_side_angstrom": 10.776, "positions_angstrom": {"Al": [[2.764, 2.524, 4.123], [4.351, 5.422, 10.423], [2.722, 1.761, 1.236], [5.641, 5.919, 5.238], [0.146, 6.496, 5.704], [7.337, 3.375, 6.093], [9.467, 8.87, 6.975], [5.16, 8.435, 10.342], [8.909, 5.809, 7.788], [5.187, 6.986, 2.214], [6.328, 4.283, 8.628], [1.943, 8.413, 5.663], [8.494, 0.362, 1.87], [10.7, 1.776, 10.766], [7.774, 0.505, 7.211], [8.508, 0.442, 4.612], [3.165, 5.504, 4.492], [8.675, 5.598, 4.423], [6.919, 7.468, 8.58], [4.209, 3.881, 7.296]], "O": [[9.337, 5.768, 6.013], [4.798, 10.173, 3.047], [3.707, 9.054, 9.62], [3.72, 1.209, 4.593], [0.142, 8.344, 5.966], [10.184, 1.112, 1.586], [1.713, 3.385, 5.214], [0.333, 8.929, 10.752], [1.441, 9.273, 8.371], [6.704, 7.834, 2.074], [3.333, 8.429, 6.963], [6.996, 5.764, 8.018], [0.42, 2.849, 7.51], [9.222, 1.219, 7.762], [9.666, 2.839, 9.734], [9.748, 9.631, 8.516], [3.134, 0.1, 1.093], [0.135, 6.22, 7.618], [4.591, 4.429, 8.983], [7.582, 1.625, 5.704], [1.001, 7.394, 2.012], [8.195, 7.251, 4.021], [8.493, 7.596, 7.712], [5.009, 5.322, 1.404], [10.514, 6.034, 3.913], [9.329, 8.348, 1.779], [2.239, 4.686, 7.46], [2.149, 5.331, 3.11], [5.745, 7.521, 5.767], [6.83, 0.235, 8.659], [1.414, 2.747, 0.398], [5.033, 10.025, 5.716], [5.564, 10.284, 0.319], [7.973, 1.626, 2.939], [7.007, 8.673, 10.016], [4.328, 8.319, 1.275], [3.947, 3.769, 3.608], [1.705, 1.665, 2.831], [3.17, 2.459, 7.18], [8.435, 10.054, 6.062], [4.656, 6.365, 3.77], [7.061, 3.533, 9.971], [1.96, 6.657, 5.371], [5.947, 3.326, 7.181], [0.796, 4.769, 9.612], [0.316, 4.938, 1.417], [7.028, 4.877, 5.163], [5.701, 8.614, 7.996], [4.245, 5.05, 5.921], [8.977, 5.347, 9.627], [0.581, 0.558, 9.812], [0.652, 9.9, 2.476], [8.093, 0.198, 0.237], [8.794, 3.998, 3.688], [2.693, 9.521, 4.59], [10.231, 0.756, 4.204], [2.796, 5.105, 0.312], [8.108, 9.95, 3.203], [4.123, 2.757, 1.287], [2.43, 6.837, 8.888], [6.375, 3.56, 2.574], [8.654, 3.751, 7.386], [8.664, 3.601, 1.155], [5.373, 6.758, 9.978]], "Si": [[4.834, 3.855, 2.227], [8.533, 4.009, 10.364], [9.696, 2.663, 8.019], [0.275, 9.823, 9.383], [5.019, 8.653, 6.574], [1.389, 5.679, 8.433], [0.763, 5.921, 2.66], [1.374, 4.451, 0.297], [8.055, 8.273, 2.818], [4.025, 10.44, 4.488], [4.395, 9.983, 1.494], [6.966, 10.316, 10.091], [7.955, 3.236, 2.588], [2.762, 8.402, 8.569], [0.368, 0.656, 2.905], [0.136, 8.651, 1.544], [1.81, 3.21, 6.818]]}}, "structure_relaxed_by_dft": {"cubic_cell_side_angstrom": 10.743, "positions_angstrom": {"Al": [[2.753, 2.536, 4.102], [4.333, 5.415, 10.395], [2.716, 1.766, 1.225], [5.626, 5.915, 5.209], [0.137, 6.486, 5.682], [7.304, 3.362, 6.069], [9.42, 8.845, 6.953], [5.151, 8.426, 10.296], [8.878, 5.79, 7.768], [5.179, 6.972, 2.19], [6.299, 4.254, 8.604], [1.926, 8.41, 5.642], [8.475, 0.356, 1.856], [10.664, 1.771, 10.741], [7.713, 0.506, 7.168], [8.468, 0.44, 4.584], [3.156, 5.513, 4.473], [8.648, 5.567, 4.416], [6.896, 7.427, 8.581], [4.178, 3.88, 7.269]], "O": [[9.31, 5.73, 6.002], [4.818, 10.157, 3.048], [3.691, 9.036, 9.593], [3.727, 1.236, 4.574], [0.123, 8.331, 5.936], [10.154, 1.115, 1.589], [1.667, 3.328, 5.199], [0.361, 8.878, 10.712], [1.432, 9.246, 8.322], [6.7, 7.799, 2.03], [3.328, 8.409, 6.931], [6.966, 5.734, 7.997], [0.417, 2.808, 7.517], [9.167, 1.196, 7.739], [9.626, 2.822, 9.711], [9.701, 9.593, 8.501], [3.123, 0.106, 1.098], [0.138, 6.222, 7.592], [4.562, 4.423, 8.955], [7.544, 1.622, 5.675], [1.057, 7.367, 2.025], [8.147, 7.207, 4.009], [8.455, 7.569, 7.691], [5.006, 5.308, 1.394], [10.466, 6.032, 3.898], [9.334, 8.274, 1.781], [2.227, 4.658, 7.419], [2.111, 5.239, 3.129], [5.727, 7.521, 5.727], [6.774, 0.251, 8.616], [1.403, 2.749, 0.406], [5.033, 10.029, 5.724], [5.553, 10.268, 0.317], [7.946, 1.6, 2.946], [7.002, 8.661, 9.986], [4.318, 8.303, 1.274], [3.952, 3.766, 3.603], [1.707, 1.667, 2.822], [3.162, 2.436, 7.169], [8.39, 10.02, 6.034], [4.634, 6.361, 3.744], [7.033, 3.518, 9.954], [1.95, 6.657, 5.337], [5.915, 3.31, 7.156], [0.798, 4.749, 9.571], [0.286, 4.943, 1.4], [7.001, 4.858, 5.136], [5.678, 8.567, 7.988], [4.231, 5.05, 5.897], [8.95, 5.338, 9.607], [0.578, 0.554, 9.786], [0.655, 9.87, 2.467], [8.085, 0.225, 0.218], [8.794, 3.96, 3.703], [2.697, 9.514, 4.577], [10.2, 0.749, 4.206], [2.781, 5.115, 0.33], [8.096, 9.903, 3.176], [4.124, 2.752, 1.271], [2.44, 6.811, 8.854], [6.373, 3.553, 2.569], [8.614, 3.729, 7.37], [8.652, 3.574, 1.165], [5.375, 6.743, 9.954]], "Si": [[4.832, 3.846, 2.221], [8.508, 3.996, 10.346], [9.652, 2.636, 8.002], [0.273, 9.783, 9.353], [5.009, 8.639, 6.56], [1.391, 5.663, 8.395], [0.758, 5.896, 2.656], [1.362, 4.448, 0.297], [8.044, 8.229, 2.797], [4.033, 10.433, 4.482], [4.391, 9.965, 1.498], [6.948, 10.305, 10.05], [7.946, 3.212, 2.598], [2.758, 8.381, 8.532], [0.373, 0.657, 2.908], [0.168, 8.607, 1.541], [1.791, 3.168, 6.799]]}}, "run_times": ["melt and quench on the learned potential PET-MAD-S 1.6 (with VASP's single points, to correct its pressure), 6 runs (101 atoms): 6,151 to 7,546 s each on 4 vCPUs (AMD EPYC).", "r²SCAN+rVV10 relaxation in VASP, 6 runs (101 atoms): 190 to 392 s each on 16 vCPUs (AMD EPYC, Intel Xeon).", "r²SCAN response to a field in VASP, 4 runs (101 atoms): 513 to 1,297 s each on 16 vCPUs (AMD EPYC, Intel Xeon).", "r²SCAN+rVV10 force constants in VASP, 4 runs (101 atoms): 355 to 658 s each on 16 vCPUs (AMD EPYC).", "r²SCAN+rVV10 elastic constants in VASP, 5 runs (101 atoms): 469 to 1,072 s each on 16 vCPUs (AMD EPYC, Intel Xeon).", "HSE06 levels in VASP, 4 runs (101 atoms): 97 to 176 s each on 16 vCPUs (AMD EPYC, Intel Xeon).", "r²SCAN optical spectrum in VASP, 4 runs (101 atoms): 340 to 566 s each on 16 vCPUs (AMD EPYC).", "r²SCAN+rVV10 elastic constants in VASP, with no result: 901 s on 16 vCPUs (AMD EPYC)."]}